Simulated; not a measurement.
{"formula": "RbCeCu2F8", "space_group": "I422", "property": "electric field gradients and quadrupole couplings", "method": {"name": "r²SCAN+U (U = 1 eV on Ce)", "program": "dft", "known_error": "In our tests on 74 crystals, none a known magnet or with a U, 83 quadrupole couplings lay typically 10% from the measured ones, but small ones can be far off, and in four salts with nearly degenerate d orbitals Fe's Mössbauer splittings were mostly 1.6 to 3 times too large."}, "notes": ["The gradients are for atoms at rest. Vzz is the tensor's principal value of largest size. A coupling is the size of eQVzz/h, for the isotope's tabulated quadrupole moment Q (Stone, IAEA, INDC(NDS)-0833, 2021).", "Spin–orbit coupling is left out, which can move the gradients at and beside Ce. In our tests it moved some heavy elements' by next to nothing, and Bi's in Bi₂Se₃ by over half.", "The remaining notes are on the crystal's structure and ground state.", "r²SCAN+U can choose the wrong magnetic order, or give one to a crystal that really has none."], "caution": "The crystal's structure or ground state is in some doubt; see the notes after the results.", "structure": {"cell": {"a": 5.904, "c": 10.493}, "sites": [["Rb", "2a", 0, 0, 0], ["Ce", "2b", 0, 0, 0.5], ["Cu", "4d", 0, 0.5, 0.25], ["F", "16k", 0.133, 0.3084, 0.6256]], "relaxed_in": "r²SCAN+U (U = 1 eV on Ce)", "starting_structure": "a calculated one, made by putting other elements into a structure from the Materials Project or the Crystallography Open Database and relaxing it with the learned potential PET-OMat"}, "values": {"sites": {"Rb": {"Vzz_1e21_V_per_m2": 5.02, "asymmetry": 0.02, "isotope": "87Rb", "quadrupole_coupling_size_MHz": 16.2, "highest_NQR_line_MHz": 8.11}, "Ce": {"Vzz_1e21_V_per_m2": null}, "Cu": {"Vzz_1e21_V_per_m2": -11.8, "asymmetry": 0.04, "Vzz_axis": "at right angles to c", "isotope": "63Cu", "quadrupole_coupling_size_MHz": 63.0, "highest_NQR_line_MHz": 31.5}, "F": {"Vzz_1e21_V_per_m2": 9.47, "asymmetry": 0.27}}}, "ground_state": {"method": "r²SCAN+U", "program": "dft", "energy_above_hull_meV_per_atom": 37, "magnetic_order": "ferrimagnetic", "kind_of_order_is_decided_in_this_method": false}, "notes_on_the_results": {"notes": ["In 10²¹ V/m², Vzz comes out as +4.95 (asymmetry 0.02) at Ce. That isn't given as a value, since the f shell may be partly filled, and this calculation can't be relied on for which of its orbitals are filled.", "Among the atoms of Cu, Vzz lies along 2 different directions.", "By Löwdin's projections, Cu's d orbitals hold 9.22 electrons, and dxy + dx²−y² − (dxz + dyz)/2 − dz² is −0.66, with z along the axis of Vzz. These counts move charge from anions to cations, so they compare only between sites with like neighbours, and to about 0.03 electron. A positive imbalance makes Vzz more positive, but uneven p orbitals, which aren't counted, often outweigh it.", "The gradients are those of the magnetic state, whose order, uneven filling of the orbitals or slight distortion can give a site a gradient or an asymmetry that the structure's symmetry forbids. Where it makes a site's atoms differ, the largest is given. Vzz runs from −11.8 to −11.5 at Cu and from +9.06 to +9.47 at F. An NQR line leaves out the hyperfine field of that order, which would split it.", "The remaining notes are on the crystal's structure and ground state.", "The magnetic order is undecided, since the lowest states are too close to rank with confidence.", "The gap depends on the order: in r²SCAN+U and on the same k-points, another state, with opposed spins and no net moment, has a gap of 0.24 eV.", "An order of the f orbitals shifts atoms by up to 0.01 Å, which is averaged out in the structure that is given.", "The electrons with a U may settle in several states, and this is the lowest that a search found in this cell.", "The crystal has moments on Cu, which has no U, and in our tests on such compounds so narrow a gap in r²SCAN+U was typically a seventh of HSE06's."]}, "run_times": {"this_property": ["r²SCAN+U single point with electric field gradients, 2 runs (12 atoms, spin-polarised): 2.0 min (480 k-points) and 3.5 min (1,024 k-points) on 16 vCPUs.", "r²SCAN+U single point (12 atoms, 480 k-points, spin-polarised): 72 s on 16 vCPUs (AMD EPYC).", "Together these used 1.8 vCPU-hours."]}}